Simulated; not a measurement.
{"formula": "PdGaCrO6", "space_group": "P4_2nm", "property": "magnetic ordering temperature, exchange couplings and magnons", "method": {"name": "r²SCAN fit to collinear orders' energies, with a classical Monte Carlo", "program": "The DFT code and UppASD 6.0.2", "known_error": "On insulators in our tests, it came within a quarter of the measured ordering temperature for 8 of 17, and was mostly too high."}, "notes": ["The couplings are from the energies of collinear orders, with the relaxed crystal held. 14 runs were made, in cells of up to 36 atoms. The k-meshes have 50 to 100 points.", "The magnons are from linear spin-wave theory without anisotropy.", "The Curie–Weiss temperature is much rougher than an ordering temperature, and can have the wrong sign where couplings compete.", "A coupling's neighbours are the number of such pairs that an atom of its first site has, on average.", "With the same couplings, quantum spins S would have mean-field and Curie–Weiss temperatures (S + 1)/S times as large as these classical ones.", "For Cr, Mn, Fe and Ni, r²SCAN's couplings are about 1.2 to 2.2 times too strong (judging by Alaei et al., arXiv:2504.15764). Classical spins order too low, which partly hides that in the temperature.", "The remaining notes are on the crystal's structure and ground state.", "r²SCAN can choose the wrong magnetic order, or give one to a crystal that really has none."], "caution": "The crystal's structure or ground state is in some doubt; see the notes after the results.", "structure": {"cell": {"a": 4.47, "c": 8.937}, "sites": [["Pd", "2a", 0, 0, 0], ["Ga", "2a", 0, 0, 0.3323], ["Cr", "2a", 0, 0, 0.665], ["O", "4c", 0.1887, 0.1887, 0.5045], ["O", "4c", 0.1906, 0.1906, 0.8234], ["O", "4c", 0.2038, 0.2038, 0.1689]], "relaxed_in": "r²SCAN", "starting_structure": "a calculated one from the Alexandria database"}, "values": {"neel_temperature_K": 21, "mean_field_temperature_K": 29, "curie_weiss_temperature_K": -0.38, "model_keeps_the_order": true, "magnon_bandwidth_meV": 26, "fastest_magnon_speed_km_per_s": 4.4, "slowest_magnon_speed_km_per_s": 3.4, "mean_spins_with_what_they_induce_μB": {"Cr": 1.0}, "chief_couplings": [{"pair": "Cr–Cr", "distance_Å": 4.47, "neighbours": 4, "spins": "parallel", "J_meV": 1.17}, {"pair": "Cr–Cr", "distance_Å": 5.47, "neighbours": 4, "spins": "opposed", "J_meV": -0.8}, {"pair": "Cr–Cr", "distance_Å": 5.47, "neighbours": 4, "spins": "opposed", "J_meV": -0.14}, {"pair": "Cr–Cr", "distance_Å": 6.32, "neighbours": 2, "spins": "parallel", "J_meV": -0.26}, {"pair": "Cr–Cr", "distance_Å": 8.94, "neighbours": 2, "spins": "parallel", "J_meV": -0.26}]}, "ground_state": {"method": "r²SCAN", "program": "dft", "energy_above_hull_meV_per_atom": 70, "magnetic_order": "antiferromagnetic"}, "notes_on_the_results": {"notes": ["They are fitted to E = −Σ J e·e over pairs of unit vectors, so a positive J favours parallel spins. There are 5 couplings, out to 8.9 Å, which take in those of longer bonds. The fit has no separate term for 3 bonds within that reach. The fit misses the energies by 0.13 meV per spin, where those energies span 7.4 meV per spin. So large a misfit could hide weak couplings that matter, so the results are rough.", "All of one atom's couplings add up to: Cr +7.41 meV. In such a sum each counts as positive where it favours this order. In the model, parallel spins lie 3.8 meV per spin above this order, with the structure held.", "In the model this order is stable against every small turn, so no spiral, canting or other order lies lower.", "The remaining notes are on the crystal's structure and ground state.", "Without a U, the gap in r²SCAN of a compound with moments on an open d shell can be several times too narrow."]}, "run_times": {"this_property": ["r²SCAN single point, 2 runs (18 atoms, 100 k-points, spin-polarised): 23 to 44 s each on 4 vCPUs (AMD EPYC).", "r²SCAN single point, 12 runs (36 atoms, spin-polarised): from 19 s (75 k-points) to 48 s (60 k-points) on 16 vCPUs (AMD EPYC), summing to 5.9 min.", "UppASD, classical Heisenberg Monte Carlo temperature scan with the model's ground state and spin waves (2 spins and 16 couplings per cell, supercells of some thousands of spins): 18 s on 16 vCPUs (AMD EPYC).", "Together these used 1.7 vCPU-hours."]}}